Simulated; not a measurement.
{"formula": "ScTi4N6", "space_group": "Cmcm", "property": "plasma frequency and Fermi velocity", "method": {"name": "r²SCAN", "program": "The DFT code and BoltzTraP2 26.3.1", "known_error": "In our tests on 28 metals, its plasma frequencies missed the measured ones by 13% in the median and were mostly too high, most of all in the magnets Fe and FeSn, at 1.7 and 2.6 times the measured."}, "notes": ["BoltzTraP2 interpolated the bands from 1251 irreducible k-points. The sums over the Fermi surface are at 300 K, without spin–orbit coupling. The plasma frequency is Drude's, unscreened. All electrons are taken to have one mean free path λ, which isn't calculated. Correlations that make electrons heavier are left out."], "structure": {"cell": {"a": 2.95, "b": 9.86, "c": 15.242}, "sites": [["Sc", "4c", 0, 0.147, 0.25], ["Ti", "8f", 0, 0.109, 0.6373], ["Ti", "8f", 0, 0.3705, 0.55], ["N", "4a", 0, 0, 0], ["N", "4c", 0, 0.8091, 0.25], ["N", "8f", 0, 0.2685, 0.0832], ["N", "8f", 0, 0.465, 0.6605]], "relaxed_in": "r²SCAN", "starting_structure": "a calculated one from the Alexandria database"}, "values": {"plasma_frequency_eV": 2.55, "rms_fermi_velocity_1e5_m_per_s": 4.06, "resistivity_times_mean_free_path_1e-16_ohm_m2": 33.7, "lowest_plasma_frequency_eV": 1.21, "highest_plasma_frequency_eV": 3.93, "resistivity_times_mean_free_path_along_best_axis_1e-16_ohm_m2": 15.0, "resistivity_times_mean_free_path_along_worst_axis_1e-16_ohm_m2": 89.8}, "ground_state": {"method": "r²SCAN", "program": "dft", "energy_above_hull_meV_per_atom": 5, "magnetic_order": "none"}, "notes_on_the_results": {"notes": ["The plasma frequency is 3.93 eV along a, 1.61 along b and 1.21 along c, with a root mean square of 2.55. On their own k-mesh, these sums have 0.15 states per eV and atom at the Fermi level.", "The resistivity times λ is 15.0 × 10⁻¹⁶ Ω m² along a, 89.5 along c and 89.8 along b, with a harmonic mean of 33.7."]}, "run_times": {"this_property": ["r²SCAN single point with band energies, 8 runs (22 atoms, 216 k-points): from 18 s (bands at 88 k-points) to 43 s (bands at 625 k-points) on 16 vCPUs (AMD EPYC), summing to 3.7 min.", "BoltzTraP2, band interpolation and Boltzmann transport, 4 runs (22 atoms, 5 bands): from 2 s (88 irreducible k-points) to 8 s (1,251 irreducible k-points) on 4 vCPUs (Intel Xeon), summing to 15 s.", "Together these used 61 vCPU-minutes."]}}